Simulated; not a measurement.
{"formula": "Gd3Pd2", "space_group": "P2_1/c", "property": "Bader charges", "method": {"name": "r²SCAN, with Bader's analysis of the density", "program": "our DFT code", "known_error": "In our tests on over 100 crystals, our DFT code's and VASP's mean charges of an element differed by 0.01 e in the median, and by about 0.3 e at most, in perchlorates, where our DFT code's match a calculation with all the electrons."}, "notes": ["Sites are numbered by element in the order of the structure's list, and are given only where an element's atoms differ by 0.05 e or more.", "A Bader charge is not an oxidation state: in a salt it's usually smaller, and in an alloy it also counts how the atoms share the space.", "Our own script averages the atoms' charges, and gives any maximum of the density on a bond between two like atoms of a non-metal or metalloid to those atoms.", "Electrons between the atoms, as in an electride, count as an atom's unless the density has a maximum there.", "The remaining notes are on the crystal's structure and ground state.", "r²SCAN can choose the wrong magnetic order in a metal."], "caution": "The crystal's structure or ground state is in some doubt; see the notes after the results.", "structure": {"cell": {"a": 4.024, "b": 8.155, "c": 7.473, "beta": 90.51}, "sites": [["Gd", "2a", 0, 0, 0], ["Gd", "4e", 0.4963, 0.1706, 0.3408], ["Pd", "4e", 0.0046, 0.628, 0.868]], "relaxed_in": "r²SCAN", "starting_structure": "a calculated one from the Materials Project"}, "values": {"mean_charges_e": {"Gd": 1.14, "Pd": -1.71}, "charges_of_unlike_sites_e": {"Gd1": 0.81, "Gd2": 1.3}, "mean_basin_volumes_Å3": {"Gd": 21.7, "Pd": 28.7}}, "ground_state": {"method": "r²SCAN", "program": "our DFT code", "energy_above_hull_meV_per_atom": 35, "magnetic_order": "antiferromagnetic", "kind_of_order_is_decided_in_this_method": false}, "notes_on_the_results": {"notes": ["The remaining notes are on the crystal's structure and ground state.", "The crystal's structure is within 0.1 Å of space group Pbam.", "The crystal's relaxation began in space group P4/mbm with 10 atoms in the primitive cell, and didn't keep that symmetry.", "Another structure of this formula, one built by analogy with a form of Gd₃Ni₂, in space group C2/m, lies 22 meV per atom below the crystal.", "The magnetic order is undecided, since the lowest states are too close to rank with confidence."]}, "run_times": {"this_property": ["Our DFT code, r²SCAN single point with Bader charges (20 atoms, 256 k-points, spin-polarised): 4.2 min on 16 vCPUs (AMD EPYC)."]}}